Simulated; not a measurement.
{"step": "Ti(NH2)F2* → Ti(HF)(NH)F*", "face": "TiN(100)", "about": "Part of a network of reactions for the thermal atomic layer deposition of TiN on itself. The slab was cut from the crystal at rev-vdW-DF2's lattice (a = 4.230 Å), and is 6.4 Å thick, with its lowest 50% of atoms held and N and Ti outermost. In rev-vdW-DF2 it had the lowest surface energy of 6 endings with the film's own formula, of 6 low-index faces that aren't polar, each in its smallest cell. In rev-vdW-DF2's tests of this slab with Cl, CO and an adatom, a finer k-mesh than the energies' moved an energy of adsorption by up to 0.03 eV (1.4%), a wider cell (where the site was the same) by 0.010 eV (0.5%), and more held layers by 0.12 eV (6.2%), where the percentages are of those energies' mean size. Its low work function can bring the program's warning of density in the vacuum, but 7.5 Å more vacuum moved the energies of NH₃, NH₂ and Br by under 0.001 eV (0.1% of their binding). Vibrations are taken on a rigid slab, so by the reduced mass the stretch of a bond to one of its N, other than H's, can be a quarter or more too low.", "method": "Plane-wave PAW DFT in our DFT code. rev-vdW-DF2 made the structures and vibrations, from starts that learned potentials proposed, and r²SCAN+rVV10, optB88-vdW and RPBE are single points on those structures. optB88-vdW is close kin to rev-vdW-DF2, so their agreement shows little, and RPBE has no dispersion, so it binds large fragments too weakly. A star marks what is adsorbed. Each fragment is alone in its cell on a clean face, where a film that grows is crowded and rough. Energies are electronic, with no zero-point energy unless they say so. The slab is Ti48N48, with its lowest 48 atoms held, in a cell of 1.07 nm² by 22.5 Å, with a dipole correction. Its k-mesh is 2×2 shifted for structures and 3×3 for energies, which are extrapolated from a Gaussian smearing of 0.2 eV. Each energy had a search for lower electronic states. rev-vdW-DF2's also tested for a magnet, and the other methods have spin only where it found one. Wavenumbers are with the slab held still, so by the reduced mass the stretch of a bond to one of its atoms is too low, by up to about half where that atom is much the lighter. Reactants and products are each at their lowest found, and apart, from runs that aren't among those timed here. Atoms count as bonded within 1.22 times the sum of their covalent radii plus 0.1 Å, and hollows of different stacking aren't told apart.", "search": "The learned potential PET-MAD began 36 scans and 80 guesses with the bonds half made, and refined the lowest, which it also tried at 24 other places. Another learned potential climbed from 32 copies of the lowest tops. DFT tried 1 of the lowest paths, and a lower one may exist. Moves between sites and conformers are taken to be faster than the step. One calculator jumped between all these structures, which is the likely cause of any warning on its trajectory's energy.", "known_errors": ["Against 15 barriers of small molecules on Ru, Rh, Ir and NiAl, derived from measurements (three are those of functionals that match molecular beams, one of them RPBE), the mean absolute error was 0.41 eV (46% of the mean size) in rev-vdW-DF2, 0.50 (55%) in r²SCAN+rVV10, 0.35 (39%) in optB88-vdW and 0.16 (18%) in RPBE. On average rev-vdW-DF2 put the 7 from the gas 0.56 eV (77%) too low, the 5 splittings on the surface 0.29 eV (31%) too low and the 3 recombinations 0.28 eV (22%) too high. In rev-vdW-DF2, 29 differences between them of over 0.2 eV (0.87 on average) were 58% off, and 86% had the right sign. So rev-vdW-DF2 missed our pass mark (0.2 eV and 25%, with differences under 50% off and 85% right in sign). RPBE met it. Trends between faces are barely tested. No measured case had a halogen, a precursor or a large ligand, or was on Mo or a silicide.", "In all 26 whole reactions that were checked against tabulated enthalpies (of metal halides, carbonyls and RuO₄), all four methods put the way from the gaseous precursor to the film too far uphill, by a mean 1.6 to 1.9 eV a molecule (47% to 57% of the mean size). Their spread doesn't show this error, and how it's shared among the steps is unknown.", "A random 162 steps were searched again on PET-MAD alone, about three times as hard and from another seed. In rev-vdW-DF2 its top was over 0.1 eV lower (about 14% of a typical barrier) in 24, and that much higher in 11. Only 10 of the lower ones were converged saddles that lead to the products, and those were at most 0.5 eV lower.", "As a test of the program alone, VASP made r²SCAN+rVV10 single points on the same structures for 1099 steps of smaller fragments without spin. Its barriers differed from our DFT code's by a mean 0.004 eV (0.6% of their mean size), and by at most 0.03."], "outcome": "On the lowest proposed path DFT couldn't converge this step's saddle, so the barrier is only an estimate, which may be too high or too low. The top is no stationary point: DFT relaxed it with its reacting coordinates held where PET-MAD's path was highest, and with springs on any other bond within the adsorbate that was about to part. ", "reaction_energy_eV": {"rev-vdW-DF2": 2.16, "r²SCAN+rVV10": 2.33, "optB88-vdW": 2.2, "RPBE": 2.04, "range": "0.29 eV, 13% of their mean size (0.17 eV without RPBE)", "signs": "agree"}, "in_rev-vdW-DF2": {"apart": {"Ti(NH2)F2*": "Ti to 1 N and 4 Ti; F to 1 Ti (×2); N to 1 Ti", "Ti(HF)(NH)F*": "Ti to 1 N and 4 Ti; F to 1 Ti; N to 1 Ti"}, "at_the_top": {"bonds_to_the_slab_Å": {"Ti1–N(s)": [1.92], "Ti1–Ti(s)": [2.85, 2.85, 2.95, 3.15], "F2–Ti(s)": [2.11], "N4–Ti(s)": [2.04]}, "own_bonds_Å": {"Ti1–F2": 1.98, "Ti1–F3": 2.25, "Ti1–N4": 1.85, "N4–H5": 1.02, "F3–H6": 0.94}, "bader_charge_e": -0.4, "bader_charges_e": {"Ti1": 1.45, "F2": -0.77, "F3": -0.74, "N4": -1.34, "H5": 0.35, "H6": 0.65}, "work_function_eV": {"clean": 3.17, "with_it": 3.66}, "d_band_centre_of_the_bonded_atoms_when_clean_eV": 0.79, "largest_move_of_a_slab_atom_Å": 0.27, "wavenumbers_cm-1": "546i 150i 87 96 140 154 177 197 294 310 324 397 462 474 590 704 3427 3554", "structure_Å": "Ti1 0.00 0.00 1.92; F2 -1.88 -0.62 2.05; F3 -0.71 1.13 3.73; N4 1.83 0.20 2.12; H5 2.62 0.20 2.77; H6 -1.08 1.72 3.09; Ti(s) -0.38 2.01 -0.07; Ti(s) 2.19 0.26 0.11; Ti(s) -2.12 -0.61 -0.05; Ti(s) 0.49 -2.34 -0.13; N(s) 0.05 -0.17 0.01"}}, "run_times": ["a search for a fragment's poses with the learned potential PET-MAD (102 atoms): 302 s on 16 vCPUs (Intel Xeon).", "a search for a step's saddles with the learned potential PET-MAD (102 atoms): 4,866 s on 16 vCPUs (Intel Xeon).", "rev-vdW-DF2 search for a saddle and its ends in our DFT code, with the learned potential PET-MAD choosing the steps, 2 runs (102 atoms): 894 to 3,855 s each on 16 vCPUs (AMD EPYC, Intel Xeon).", "rev-vdW-DF2 relaxation of a slab in our DFT code (96 atoms): 72 s on 16 vCPUs (Intel Xeon).", "rev-vdW-DF2 single point on a slab in our DFT code, with a search for lower electronic states, 3 runs (96 to 102 atoms): 50 to 317 s each on 16 vCPUs (AMD EPYC, Intel Xeon).", "r²SCAN+rVV10 single point on a slab in our DFT code, with a search for lower electronic states, 2 runs (96 to 102 atoms): 131 to 138 s each on 16 vCPUs (AMD EPYC).", "optB88-vdW single point on a slab in our DFT code, with a search for lower electronic states, 2 runs (96 to 102 atoms): 64 to 105 s each on 16 vCPUs (AMD EPYC, Intel Xeon).", "RPBE single point on a slab in our DFT code, with a search for lower electronic states, 2 runs (96 to 102 atoms): 42 to 47 s each on 16 vCPUs (AMD EPYC, Intel Xeon).", "searches for saddles and their ends with a learned potential, and not DFT (102 atoms): 17 s on one shared H100.", "rev-vdW-DF2 force constants of an adsorbate by finite differences in our DFT code (102 atoms): 1,471 s on 16 vCPUs (Intel Xeon)."]}